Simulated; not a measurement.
{"formula": "TlBiP2S6", "space_group": "P2_1", "property": "Bader charges", "method": {"name": "r²SCAN, with Bader's analysis of the density", "program": "our DFT code", "known_error": "In our tests on over 100 crystals, our DFT code's and VASP's mean charges of an element differed by 0.01 e in the median, and by about 0.3 e at most, in perchlorates, where our DFT code's match a calculation with all the electrons."}, "notes": ["Sites are numbered by element in the order of the structure's list, and are given only where an element's atoms differ by 0.05 e or more.", "A Bader charge is not an oxidation state: in a salt it's usually smaller, and in an alloy it also counts how the atoms share the space.", "Our own script averages the atoms' charges, and gives any maximum of the density on a bond between two like atoms of a non-metal or metalloid to those atoms.", "The values leave out spin–orbit coupling.", "The remaining notes are on the crystal's structure and ground state.", "Without spin–orbit coupling, the gap in r²SCAN of a compound of Pb, Bi or Po can be far wider than the real one, as it is in PbTe and Bi₂Te₃.", "With spin–orbit coupling a gap in r²SCAN is usually too narrow, so it needn't be nearer the real one than the gap without."], "values": {"mean_charges_e": {"Tl": 0.7, "Bi": 1.43, "P": 1.36, "S": -0.81}, "charges_of_unlike_sites_e": {"P1": 1.26, "P2": 1.47, "S1": -0.83, "S2": -0.81, "S3": -0.74, "S4": -0.93, "S5": -0.79, "S6": -0.75}, "mean_basin_volumes_Å3": {"Tl": 30.6, "Bi": 22.4, "P": 10.9, "S": 29.1}}, "structure": {"cell": {"a": 6.684, "b": 7.519, "c": 9.936, "beta": 91.58}, "sites": [["Tl", "2a", 0.1944, 0, 0.0021], ["Bi", "2a", 0.2924, 0.2601, 0.4838], ["P", "2a", 0.1895, 0.7151, 0.3272], ["P", "2a", 0.3004, 0.4904, 0.2006], ["S", "2a", 0.071, 0.3017, 0.7521], ["S", "2a", 0.0903, 0.3001, 0.2304], ["S", "2a", 0.1546, 0.601, 0.5143], ["S", "2a", 0.3309, 0.5732, 0.0143], ["S", "2a", 0.411, 0.9034, 0.328], ["S", "2a", 0.4473, 0.9111, 0.692]], "relaxed_in": "r²SCAN", "starting_structure": "a measured one from the Crystallography Open Database"}, "ground_state": {"method": "r²SCAN", "program": "our DFT code", "energy_above_hull_meV_per_atom": 0, "magnetic_order": "none"}, "run_times": {"this_property": ["Our DFT code, r²SCAN single point with Bader charges (20 atoms, 80 k-points): 18 s on 16 vCPUs (AMD EPYC)."]}}